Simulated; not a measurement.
{"formula": "La3GaO6", "space_group": "Cmc2_1", "property": "large polarons", "method": {"name": "r²SCAN, by Fröhlich's model and Feynman's solution of it, from the band masses, the Born charges and the vibrations at Γ", "program": "dft", "known_error": "In our tests on six simple semiconductors and halides, the electrons' coupling lay within 20% of the value that follows from measurements in five (listed by Devreese, arXiv:cond-mat/0004497) and was half of it in CuCl (whose measured phonon we took from memory), and holes, edges of d or f bands and compounds of Pb, Bi or Po weren't tested."}, "notes": ["Masses are in electron masses, at the polar phonons' energy from each band edge, and α is the Fröhlich coupling. The model leaves out short-range forces, which can trap a carrier whatever its α.", "Here k is in the reciprocal vectors of the cell that is given.", "The remaining notes are on the crystal's structure and ground state.", "The gap in r²SCAN is typically 20 to 30% too narrow, by our tests."], "structure": {"cell": {"a": 9.403, "b": 11.829, "c": 5.684}, "sites": [["La", "4a", 0, 0.1053, 0], ["La", "8b", 0.1937, 0.3929, 0.0375], ["Ga", "4a", 0, 0.3085, 0.5751], ["O", "4a", 0, 0.286, 0.2537], ["O", "4a", 0, 0.4547, 0.6992], ["O", "8b", 0.1516, 0.2402, 0.7364], ["O", "8b", 0.159, 0.0114, 0.2719]], "relaxed_in": "r²SCAN", "starting_structure": "a calculated one from the Materials Project"}, "values": {"electron_frohlich_coupling": 2.38, "electron_polaron_binding_meV": 149, "electron_polaron_mass_m_e": 1.2, "hole_frohlich_coupling": null, "hole_polaron_binding_meV": null, "hole_polaron_mass_m_e": null, "mean_longitudinal_polar_phonon_meV": 61}, "ground_state": {"method": "r²SCAN", "program": "dft", "energy_above_hull_meV_per_atom": 0, "magnetic_order": "none"}, "notes_on_the_results": {"notes": ["ε∞ is 4.03 and ε₀ is 17.3, and 1/ε∞ − 1/ε₀, as a mean over directions, is 0.191. The longitudinal polar modes that screen most lie between 44 and 79 meV.", "Electrons, at Γ: the conductivity mass is 0.71, and α uses ⟨√m⟩² = 0.67. Summed over the polar modes, α is 2.38, and with a mean phonon of 61 meV the length √(ħ/2mω) is 9.7 Å. The polaron is bound by 149 meV, and its mass is 1.2.", "Holes, at the zone-boundary point k = (0.5, 0.5, 0): the conductivity mass is 5.2, and α uses ⟨√m⟩² = 5.8. Summed over the polar modes, α is 7.03, and with a mean phonon of 60 meV the length √(ħ/2mω) is 3.3 Å. The polaron is bound by 493 meV, and its mass is 130. With the band's anisotropy, the coupling adds to the polaron's mass, to first order, as α = 9.17 would in a round band. By direction and band, the masses run from about 2.0 to 27 or more, so one mass stands for them only roughly. The polaron's binding and mass are unsure, since so strongly coupled a carrier may well trap itself and hop, which a large polaron's model doesn't describe. None of these numbers for the holes counts as a value, since in some directions their band turns back short of the energy at which its mass is fitted, so that the fitted masses jump from one direction to the next, and since in r²SCAN another valley at a point near k = (0, 0.89, 0), or a flat stretch of the band, lies within 0.05 eV of their edge, and the model leaves that out.", "Each band within 0.12 eV of an edge is calculated out to 0.4 Å⁻¹ from it, and interpolated smoothly between the calculated directions. The conductivity mass is from the carriers' mean squared speed in those bands, by Boltzmann's weights. Their kT is set to two fifths of the phonons' energy, so that a parabolic band's current would be carried at that energy.", "For the coupling and the range of masses, a band is taken as a parabola in each direction, which understates α and the polaron's mass where it flattens further out. Where it doesn't reach the phonons' energy, the parabola is fitted where it comes nearest to that, and is rough. In the coupling, a split-off band counts by its Boltzmann factor at 300 K, or is left out if it's over 0.04 eV away and flat in some direction. A polaron's mass is the conductivity mass times the factor that Feynman's whole solution gives for the ellipsoid that best fits its band."]}, "run_times": {"this_property": ["r²SCAN DFPT Γ-point phonons, permittivity and Born charges with their ground state (20 atoms, 32 k-points, 128-point k-mesh for the field's response in a reduced basis): 9.5 min on 16 vCPUs (AMD EPYC).", "r²SCAN single point with band energies, 2 runs (20 atoms, 32 k-points): 23 s (bands at 56 k-points) and 40 s (bands at 91 k-points) on 16 vCPUs (AMD EPYC).", "r²SCAN single point with band energies, 3 runs (20 atoms, 32 k-points): from 25 s (bands at 14 k-points) to 35 s (bands at 22 k-points) on 4 vCPUs (AMD EPYC), summing to 91 s.", "Together these used 2.9 vCPU-hours."]}}